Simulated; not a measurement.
{"formula": "BaO", "space_group": "P6_3/mmc", "property": "electric field gradients and quadrupole couplings", "method": {"name": "r²SCAN+rVV10", "program": "dft", "known_error": "In our tests on 74 crystals, 83 quadrupole couplings of various elements lay typically 10% from the measured ones, and within 25% four times in five, though small ones can be far off."}, "notes": ["The gradients are for atoms at rest. Vzz is the tensor's principal value of largest size. A coupling is the size of eQVzz/h, for the isotope's tabulated quadrupole moment Q (Stone, IAEA, INDC(NDS)-0833, 2021).", "The remaining notes are on the crystal's structure and ground state.", "The gap in r²SCAN+rVV10 is typically 20 to 30% too narrow, by our tests."], "values": {"sites": {"Ba": {"Vzz_1e21_V_per_m2": -1.1, "asymmetry": 0.0, "isotope": "137Ba", "quadrupole_coupling_size_MHz": 6.27, "highest_NQR_line_MHz": 3.13}, "O": {"Vzz_1e21_V_per_m2": -0.37, "asymmetry": 0.0, "Vzz_axis": "along c (towards a neighbouring Ba)", "isotope": "17O", "quadrupole_coupling_size_MHz": 0.227, "highest_NQR_line_MHz": 0.068}}}, "structure": {"cell": {"a": 4.519, "c": 5.552}, "sites": [["Ba", "2c", "1/3", "2/3", 0.25], ["O", "2d", "1/3", "2/3", 0.75]], "relaxed_in": "r²SCAN+rVV10", "starting_structure": "a calculated one from the Materials Project"}, "ground_state": {"method": "r²SCAN+rVV10", "program": "dft", "energy_above_hull_meV_per_atom": 69, "magnetic_order": "none"}, "notes_on_the_results": {"notes": ["By Löwdin's projections, O's p orbital along the axis of Vzz holds 1.67 electrons, and the two across it 1.66 each on average. These counts move charge from anions to cations, so they compare only between sites with like neighbours, and to about 0.03 electron. In our tests an imbalance of under 0.2 electron followed the gradient poorly.", "The remaining notes are on the crystal's structure and ground state.", "The crystal's relaxation began in space group P6_3mc with 4 atoms in the primitive cell, and ended within 0.03 Å of the higher symmetry of space group P6_3/mmc.", "The crystal lies 69 meV per atom above another structure of this formula, a measured one (COD 9008599) in space group Fm-3m."]}, "run_times": {"this_property": ["r²SCAN+rVV10 single point with electric field gradients (4 atoms, 448 k-points): 7 s on 4 vCPUs (AMD EPYC).", "r²SCAN+rVV10 single point (4 atoms, 448 k-points): 7 s on 4 vCPUs (AMD EPYC).", "Together these used 56 vCPU-seconds."]}}